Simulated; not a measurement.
{"formula": "PrNbO4", "space_group": "C2/c", "property": "electric field gradients and quadrupole couplings", "method": {"name": "r²SCAN", "program": "our DFT code", "known_error": "In our tests on 74 crystals, 83 quadrupole couplings of various elements lay typically 10% from the measured ones, and within 25% four times in five, though small ones can be far off."}, "notes": ["The gradients are for atoms at rest. Vzz is the tensor's principal value of largest size. A coupling is the size of eQVzz/h, for the isotope's tabulated quadrupole moment Q (Stone, IAEA, INDC(NDS)-0833, 2021). A site's number counts its element's sites in the structure's order.", "Any hyperfine field from the 4f moments of Pr is left out.", "The remaining notes are on the crystal's structure and ground state.", "Pr is calculated as trivalent, with its 4f electrons held in the core, so their moment and levels are left out. Its PAW file is pslibrary's, regenerated with an added f projector that was set by agreement with VASP.", "Pr's filled 4f level can really lie above the anions' bands, and narrow the gap greatly.", "The gap in r²SCAN is usually too narrow, unless a real 4f level lies inside it."], "caution": "Some of these results are doubtful; see the notes after them.", "values": {"sites": {"Pr": {"Vzz_1e21_V_per_m2": null}, "Nb": {"Vzz_1e21_V_per_m2": -10.1, "asymmetry": 0.4, "Vzz_axis": "at 74° to its shortest bond (to O)", "isotope": "93Nb", "quadrupole_coupling_size_MHz": 78.2, "highest_NQR_line_MHz": 12.9}, "O1": {"Vzz_1e21_V_per_m2": -1.29, "asymmetry": 0.96, "isotope": "17O", "quadrupole_coupling_size_MHz": 0.796, "highest_NQR_line_MHz": 0.212}, "O2": {"Vzz_1e21_V_per_m2": -1.64, "asymmetry": 0.9, "isotope": "17O", "quadrupole_coupling_size_MHz": 1.01, "highest_NQR_line_MHz": 0.272}}}, "structure": {"cell": {"a": 7.382, "b": 11.471, "c": 5.237, "beta": 132.08}, "sites": [["Pr", "4e", 0, 0.1281, 0.25], ["Nb", "4e", 0, 0.6097, 0.25], ["O", "8f", 0.1516, 0.2932, 0.6595], ["O", "8f", 0.2419, 0.4658, 0.1787]], "relaxed_in": "r²SCAN", "starting_structure": "a calculated one from the Materials Project"}, "ground_state": {"method": "r²SCAN", "program": "our DFT code", "energy_above_hull_meV_per_atom": 0, "magnetic_order_without_4f_moments": "none"}, "notes_on_the_results": {"notes": ["In 10²¹ V/m², Vzz comes out as +5.79 (asymmetry 0.07) at Pr. That isn't given as a value, since the 4f electrons are frozen as a round shell, which leaves out their own gradient.", "By Löwdin's projections, Nb's d orbitals hold 3.10 electrons, and dxy + dx²−y² − (dxz + dyz)/2 − dz² is −0.05, with z along the axis of Vzz. These counts move charge from anions to cations, so they compare only between sites with like neighbours, and to about 0.03 electron. A positive imbalance makes Vzz more positive, but uneven p orbitals, which aren't counted, often outweigh it.", "Where the asymmetry is near 1, Vzz's sign and axis say little."]}, "run_times": {"this_property": ["Our DFT code, r²SCAN single point with electric field gradients (12 atoms, 245 k-points): 17 s on 4 vCPUs (AMD EPYC).", "Our DFT code, r²SCAN single point (12 atoms, 245 k-points): 27 s on 4 vCPUs (AMD EPYC).", "Together these used 2.9 vCPU-minutes."]}}